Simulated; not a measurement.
{"formula": "MnNi2Pt8", "space_group": "C2/m", "property": "electric field gradients and quadrupole couplings", "method": {"name": "r²SCAN", "program": "our DFT code", "known_error": "These runs use our DFT code's usual PAW data, as the ground state did."}, "notes": ["The gradients are for atoms at rest. Vzz is the tensor's principal value of largest size. A coupling is the size of eQVzz/h, for the isotope's tabulated quadrupole moment Q (Stone, IAEA, INDC(NDS)-0833, 2021). A site's number counts its element's sites in the structure's order.", "Spin–orbit coupling is left out, which can move the gradients at and beside Pt. In our tests it moved some heavy elements' by next to nothing, and Bi's in Bi₂Se₃ by over half.", "The gradients are those of the magnetic state, whose order, uneven filling of the orbitals or slight distortion can give a site a gradient or an asymmetry that the structure's symmetry forbids. Where it makes a site's atoms differ, the largest is given. An NQR line leaves out the hyperfine field of that order, which would split it.", "The remaining notes are on the crystal's structure and ground state.", "r²SCAN can give a metal moments that are too large, or that the real one lacks, and can choose the wrong order."], "caution": "Some of these results are doubtful; see the notes after them.", "structure": {"cell": {"a": 13.909, "b": 3.884, "c": 6.154, "beta": 106.43}, "sites": [["Mn", "2a", 0, 0, 0], ["Ni", "4i", 0.2749, 0, 0.3634], ["Pt", "4i", 0.0986, 0, 0.4551], ["Pt", "4i", 0.1816, 0, 0.9208], ["Pt", "4i", 0.3589, 0, 0.8047], ["Pt", "4i", 0.4534, 0, 0.2734]], "relaxed_in": "r²SCAN", "starting_structure": "a calculated one from the Alexandria database"}, "values": {"sites": {"Mn": {"Vzz_1e21_V_per_m2": 0.82, "asymmetry": 0.56, "isotope": "55Mn", "quadrupole_coupling_size_MHz": 6.5, "highest_NQR_line_MHz": 1.85}, "Ni": {"Vzz_1e21_V_per_m2": 4.31, "asymmetry": 0.19, "isotope": "61Ni", "quadrupole_coupling_size_MHz": 16.9, "highest_NQR_line_MHz": 8.48}, "Pt1": {"Vzz_1e21_V_per_m2": -3.12, "asymmetry": 0.59, "Vzz_axis": "along its bonds to Mn and Pt"}, "Pt2": {"Vzz_1e21_V_per_m2": -2.52, "asymmetry": 0.47, "Vzz_axis": "at 53° to its shortest bond (to Ni)"}, "Pt3": {"Vzz_1e21_V_per_m2": -2.64, "asymmetry": 0.65, "Vzz_axis": "at 38° to its shortest bond (to Ni)"}, "Pt4": {"Vzz_1e21_V_per_m2": 2.81, "asymmetry": 0.33, "Vzz_axis": "at 69° to its shortest bond (to Ni)"}}}, "ground_state": {"method": "r²SCAN", "program": "our DFT code", "energy_above_hull_meV_per_atom": 39, "magnetic_order": "ferromagnetic"}, "notes_on_the_results": {"notes": ["By Löwdin's projections in our DFT code, Pt1's d orbitals hold 9.01 electrons, and dxy + dx²−y² − (dxz + dyz)/2 − dz² is −0.03, with z along the axis of Vzz; Pt3's d orbitals hold 9.00 electrons, and dxy + dx²−y² − (dxz + dyz)/2 − dz² is +0.09, with z along the axis of Vzz; Pt4's d orbitals hold 9.02 electrons, and dxy + dx²−y² − (dxz + dyz)/2 − dz² is 0.00, with z along the axis of Vzz. These counts move charge from anions to cations, so they compare only between sites with like neighbours, and to about 0.03 electron. A positive imbalance makes Vzz more positive, but uneven p orbitals, which aren't counted, often outweigh it.", "The gradient at Pt1, Pt2, Pt3 and Pt4 is what is left of large parts that cancel.", "The gradient at Ni is less sure than the known error says. In our repeats of gradients over 0.3 × 10²¹ V/m² that passed our other checks, our DFT code's and VASP's sizes differed by over a quarter at 17 of 48 sites of Ni, against 4% of the sites of most other elements.", "At Mn and Ni, a coarser mesh of k-points may change the gradient by up to a quarter, or by 0.04 × 10²¹ V/m² where it is small.", "We haven't compared a gradient at Pt1, Pt2, Pt3 and Pt4 with measurement, so the known error doesn't cover it."]}, "run_times": {"this_property": ["Our DFT code, r²SCAN single point with electric field gradients (11 atoms, 1,280 k-points, spin-polarised): 4.0 min on 16 vCPUs (Intel Xeon).", "Our DFT code, r²SCAN single point with electric field gradients on a coarser k-mesh as a check (11 atoms, 600 k-points, spin-polarised): 63 s on 16 vCPUs (Intel Xeon).", "Our DFT code, r²SCAN single point (11 atoms, 600 k-points, spin-polarised): 91 s on 16 vCPUs (AMD EPYC).", "Together these used 1.8 vCPU-hours."]}}